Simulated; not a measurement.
{"formula": "BaGe2", "space_group": "Pnma", "property": "surface energy and band edges", "of": {"face": "(0 0 1)", "termination": "Ba, with 2 Ge at 0.51 Å beneath it as cut"}, "method": {"name": "r²SCAN on a slab, with HSE06 for the band edges that are marked so", "program": "dft", "known_error": "In our tests on ten faces, ionisation energies were on average 0.4 eV off in HSE06 and 0.8 in r²SCAN, and up to 1.1 and 1.7 too low (MgO), and seven faces' affinities 0.3 and 0.4 eV off on average, and up to 0.9 and 1.2; the surface energy is untested."}, "notes": ["The cut breaks 19.1 Ba–Ge (3.43 to 3.75 Å) bonds per nm², for the two new faces together.", "The slab is bare and stoichiometric. A learned potential (PET-OMat) chose its cut and starting positions, from which r²SCAN relaxed it, with its middle held. A reconstruction may have been missed."], "structure": {"cell": {"a": 9.181, "b": 6.844, "c": 11.704}, "sites": [["Ba", "4c", 0.0137, 0.25, 0.1918], ["Ba", "4c", 0.3457, 0.25, 0.9057], ["Ge", "4c", 0.1955, 0.25, 0.4608], ["Ge", "4c", 0.422, 0.25, 0.5908], ["Ge", "8d", 0.1933, 0.0647, 0.6482]], "relaxed_in": "r²SCAN", "starting_structure": "a calculated one from the Materials Project", "slab": {"atoms": 48, "thickness_A": 23.4, "surface_cell": {"a": 6.84, "b": 9.18, "gamma": 90.0}}}, "values": {"surface_energy_J_per_m2": 0.45, "ionisation_energy_eV": 2.95, "electron_affinity_eV": 2.13, "ionisation_energy_hse06_eV": 3.07, "electron_affinity_hse06_eV": 2.08, "gap_at_face_eV": 0.81, "tensile_surface_stress_averaged_over_directions_N_per_m": 0.3, "outer_atoms_move_out_from_slab_middle_A": {"Ba": -0.21}}, "ground_state": {"method": "r²SCAN", "program": "dft", "energy_above_hull_meV_per_atom": 0, "magnetic_order": "none"}, "notes_on_the_results": {"notes": ["The remaining notes are on the crystal's structure and ground state.", "At its size, the gap in r²SCAN is typically 20 to 40% too narrow, by our tests, and can be under half the real one."]}, "run_times": {"this_property": ["The learned potential PET-OMat, first guess at the structure, which DFT may not use (24 atoms): 9 s on 4 vCPUs (AMD EPYC).", "The learned potential PET-OMat, screening and relaxations of candidate slabs, 4 runs (at most 128 atoms): from 65 s (1 face) to 5.8 min (13 faces) on 16 vCPUs, summing to 9.2 min.", "r²SCAN relaxation in a fixed cell (24 atoms, 12 k-points, cell with vacuum, 5 steps): 49 s on 4 vCPUs (Intel Xeon 6975P-C).", "r²SCAN relaxation in a fixed cell, 9 runs (cell with vacuum): from 44 s (48 atoms, 8 k-points, 5 steps) to 2.0 min (72 atoms, 8 k-points, 6 steps) on 16 vCPUs (AMD EPYC), summing to 11 min.", "r²SCAN single point, 4 runs (24 atoms): from 38 s to 71 s (both of those: 60 k-points) on 4 vCPUs, summing to 3.2 min.", "r²SCAN single point, 14 runs: from 16 s (24 atoms, 50 k-points) to 74 s (72 atoms, 10 k-points, cell with vacuum) on 16 vCPUs (AMD EPYC), summing to 9.4 min.", "r²SCAN single point with band energies, 5 runs (bands at 14 k-points, cell with vacuum): from 93 s (48 atoms, 20 k-points) to 2.7 min (72 atoms, 10 k-points) on 16 vCPUs (AMD EPYC), summing to 11 min.", "r²SCAN single point with band energies, 2 runs (24 atoms, bands at 1 k-point): 26 s (24 k-points) and 35 s (32 k-points) on 4 vCPUs (AMD EPYC).", "HSE06 single point with band energies (24 atoms, 18 k-points, bands at 3 k-points): 37 s on 32 vCPUs (AMD EPYC).", "HSE06 single point, 5 runs (6 k-points, cell with vacuum): from 78 s (24 atoms) to 6.2 min (48 atoms) on 16 vCPUs (AMD EPYC), summing to 19 min.", "Together these used 17 vCPU-hours.", "These runs were for 5 cuts of its faces together."]}}